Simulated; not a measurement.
{"fragment": "CCN", "formula": "C2N", "face": "Al₃Ti(110)", "about": "Part of a survey of atoms and small clusters of C, B, Si and P, some with N or O, which a precursor or co-reactant might leave in the thermal atomic layer deposition of Al3Ti on itself. The slab was cut from the crystal at rev-vdW-DF2's lattice (a = 3.833, c = 8.610 Å), and is 8.1 Å thick, with its lowest 57% of atoms held and Al outermost. In rev-vdW-DF2 it had the lowest surface energy of 23 endings of 9 low-index faces that aren't polar, each in its smallest cell, at chemical potentials midway between those of the film's equilibria with its two neighbouring solids. In rev-vdW-DF2's tests of this slab with Cl, CO and an adatom, a finer k-mesh than the energies' moved an energy of adsorption by up to 0.03 eV (1.9%), a wider cell (where the site was the same) by 0.007 eV (0.5%), and more held layers by 0.07 eV (4.5%), where the percentages are of those energies' mean size.", "method": "Plane-wave PAW DFT. rev-vdW-DF2 made the structures and vibrations, from starts that learned potentials proposed, and r²SCAN+rVV10, optB88-vdW and RPBE are single points on those structures. optB88-vdW is close kin to rev-vdW-DF2, so their agreement shows little, and RPBE has no dispersion, so it binds large fragments too weakly. A star marks what is adsorbed. Each fragment is alone in its cell on a clean face, where a film that grows is crowded and rough. Energies are electronic, with no zero-point energy unless they say so. The slab is Al66Ti18, with its lowest 48 atoms held, in a cell of 1.40 nm² by 22.5 Å, with a dipole correction. Its k-mesh is 2×2 shifted for structures and 3×3 shifted for energies, which are extrapolated from a Gaussian smearing of 0.2 eV. Each energy had a search for lower electronic states. rev-vdW-DF2's also tested for a magnet, and the other methods have spin only where it found one. Free molecules and solids were relaxed in rev-vdW-DF2 too, in cells and meshes of their own, and each method has one cutoff for them and the slab. Atoms count as bonded within 1.22 times the sum of their covalent radii plus 0.1 Å, and hollows of different stacking aren't told apart. Wavenumbers are with the slab held still, so by the reduced mass the stretch of a bond to one of its atoms is too low, by up to about half where that atom is much the lighter.", "search": "The learned potential PET-MAD relaxed 112 starts, which were made by docking it at random sites. It then tried 64 changes to the lowest. Another learned potential relaxed 144 more starts. DFT relaxed 2 of the proposed structures.", "known_errors": ["Against 9 binding energies of H, O and small molecules on Ru, Rh and Ir, derived from measurements, the mean absolute error was 0.33 eV (29% of the mean size) in rev-vdW-DF2, 0.49 (43%) in r²SCAN+rVV10, 0.33 (29%) in optB88-vdW and 0.29 (25%) in RPBE. In rev-vdW-DF2, all of them were too strong. RPBE's error is mostly that of NH₃ and two alkanes, which it binds too weakly or not at all. In rev-vdW-DF2, 7 differences between them of over 0.2 eV (0.61 on average) were 25% off, and 100% had the right sign. So rev-vdW-DF2 missed our pass mark (0.2 eV and 25%, with differences under 50% off and 85% right in sign). Trends between faces are barely tested. No measured case had a halogen, a precursor or a large ligand, or was on Mo or a compound.", "No measured case had B, Si, P, a bare cluster or a C–C scission, and the error in an energy of formation grows with each atom.", "A random 75 early fragments were searched again, about three times as hard and from another seed. In rev-vdW-DF2 that found a state over 0.1 eV lower (3% of a mean formation energy) in 6 of them, by at most 0.8 eV. The larger ones among them had had about 50 to 65 starts on PET-MAD, where later ones have 112."], "formation_energy_eV": {"reaction": "2 CH4(g) + NH3(g) → CCN* + 5.5 H2(g)", "rev-vdW-DF2": 2.89, "r²SCAN+rVV10": 3.32, "optB88-vdW": 2.72, "RPBE": 3.86, "range": "1.14 eV, 36% of their mean size (0.60 eV without RPBE)", "signs": "agree"}, "in_rev-vdW-DF2": {"bonded": "C to 2 Al and 1 Ti; C to 1 Ti; N to 2 Al and 1 Ti", "bonds_to_the_slab_Å": {"C1–Al(s)": [2.01, 2.01], "C1–Ti(s)": [2.51], "C2–Ti(s)": [2.32], "N3–Al(s)": [1.97, 1.97], "N3–Ti(s)": [2.49]}, "own_bonds_Å": {"C1–C2": 1.29, "C2–N3": 1.27}, "bader_charge_e": -2.54, "bader_charges_e": {"C1": -1.04, "C2": 0.27, "N3": -1.76}, "work_function_eV": {"clean": 4.3, "with_it": 4.25}, "d_band_centre_of_the_bonded_atoms_when_clean_eV": 1.23, "largest_move_of_a_slab_atom_Å": 0.18, "wavenumbers_cm-1": "222 302 303 365 402 480 579 1187 1810", "poses_and_their_eV_above_it_on_the_structures_mesh": [["C to 2 Al and 1 Ti; C to 1 Ti; N to 2 Al and 1 Ti", 0.0], ["C to 3 Al and 1 Ti; C to 1 Al and 1 Ti; N to 2 Al and 1 Ti", 0.73]], "structure_Å": "C1 0.00 0.00 0.96; C2 0.00 1.28 1.10; N3 0.00 2.54 0.91; Ti(s) 0.00 1.25 -1.22; Al(s) -1.49 -1.00 0.06; Al(s) 1.49 -1.00 0.06; Al(s) 1.50 3.46 0.01; Al(s) -1.50 3.46 0.01"}, "run_times": ["a search for a fragment's poses with the learned potential PET-MAD (87 atoms): 647 s on 16 vCPUs (Intel Xeon).", "relaxations with a learned potential, and not DFT (87 atoms): 15 s on one shared H100.", "rev-vdW-DF2 relaxation of a slab, 3 runs (84 to 87 atoms): 22 to 93 s each on 16 vCPUs (AMD EPYC, Intel Xeon).", "rev-vdW-DF2 single point on a slab, with a search for lower electronic states, 3 runs (84 to 87 atoms): 23 to 285 s each on 16 vCPUs (AMD EPYC, Intel Xeon).", "r²SCAN+rVV10 single point on a slab, with a search for lower electronic states, 2 runs (84 to 87 atoms): 110 to 245 s each on 16 vCPUs (AMD EPYC, Intel Xeon).", "optB88-vdW single point on a slab, with a search for lower electronic states, 2 runs (84 to 87 atoms): 33 to 43 s each on 16 vCPUs (AMD EPYC).", "RPBE single point on a slab, with a search for lower electronic states, 2 runs (84 to 87 atoms): 27 to 31 s each on 16 vCPUs (AMD EPYC).", "rev-vdW-DF2 force constants of an adsorbate by finite differences in the DFT code (87 atoms): 923 s on 16 vCPUs (Intel Xeon)."]}